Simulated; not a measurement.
{"formula": "Sr2Ni5Ga4", "space_group": "Fmmm", "property": "relaxed structure and formation energy", "method": {"name": "r²SCAN", "program": "dft", "known_error": "On alloys and other crystals with few anions or none in our tests, it missed measured formation enthalpies by 0.05 eV per atom and volumes by 1.5% on average. Its competing phases and elements may have used any of our builds. Put on one zero, their energies agreed within 0.13 meV per atom in nine of ten, but about one magnetic run in fifty ended in another state."}, "notes": ["A learned potential took the relaxation's first steps, and DFT finished it. No distortion of lower symmetry was looked for, except any that an order of spins or orbitals brings, so the crystal may be unstable against one.", "The hull is built from a list of measured and predicted phases of these elements, in the same method. Most of those were relaxed by a learned potential and then loosely by DFT, which in a few left the potential's cell as it was.", "In our tests the cohesive energies of 22 transition metals missed by 0.4 eV per atom on average, and a compound carries its elements' errors in proportion.", "The states at the Fermi level are averaged over about 0.1 eV.", "A label such as Ni1 counts that element's sites, in the structure's order.", "The formation energy is relative to fcc Sr (ferromagnetic in r²SCAN, unlike the real metal; the moments lower that metal by about 8 meV per Sr atom), ferromagnetic fcc Ni and α-Ga.", "Our list of phases has no other structure of this formula, so none was compared."], "values": {"formation_energy_eV_per_atom": -0.383, "energy_above_hull_meV_per_atom": 31, "cohesive_energy_eV_per_atom": 3.86, "band_gap_eV": 0.0, "states_at_fermi_level_per_eV_per_atom": 0.52, "unenhanced_sommerfeld_coefficient_mJ_per_K2_per_mol_of_atoms": 1.22, "density_g_per_cm3": 6.62, "volume_Å3_per_atom": 17.05, "magnetic_order": "none", "dimensions_of_bonding": 3, "is_polar": false, "nearest_neighbours_Å": {"Ni–Ga": 2.37, "Sr–Ga": 3.15}, "neighbours": {"Sr": "8 Ga (4 at 3.15, 2 at 3.23 and 2 at 3.76 Å), 10 Ni (4 at 3.22, 2 at 3.34 and 4 at 3.38 Å) and 1 Sr at 3.90 Å", "Ni1": "4 Ga at 2.42 Å, 4 Ni at 2.77 Å and 4 Sr at 3.34 Å [distorted icosahedron]", "Ni2": "4 Ga at 2.41 Å, 4 Ni (2 at 2.71 and 2 at 2.77 Å) and 4 Sr at 3.38 Å", "Ni3": "4 Ga at 2.37 Å, 2 Ni at 2.71 Å and 4 Sr at 3.22 Å", "Ga": "5 Ni (2 at 2.37, 2 at 2.41 and 1 at 2.42 Å), 4 Sr (2 at 3.15, 1 at 3.23 and 1 at 3.76 Å) and 4 Ga (2 at 3.16, 1 at 3.19 and 1 at 3.64 Å)"}, "lowest_mixture_of_other_formulas": [{"formula": "SrNi3Ga2", "space_group": "P6/mmm", "share_of_atoms": 0.75, "formation_energy_eV_per_atom": -0.39, "structure_is_from": "OQMD"}, {"formula": "SrNi2Ga3", "space_group": "Cmcm", "share_of_atoms": 0.136, "formation_energy_eV_per_atom": -0.506, "structure_is_by_analogy": true}, {"formula": "Sr3Ni3Ga4", "space_group": "R3m", "share_of_atoms": 0.114, "formation_energy_eV_per_atom": -0.466, "structure_is_from": "OQMD"}], "energy_above_that_mixture_meV_per_atom": 31}, "structure": {"cell": {"a": 5.415, "b": 9.654, "c": 14.352}, "sites": [["Sr", "8i", 0, 0, 0.3642], ["Ni", "4a", 0, 0, 0], ["Ni", "8e", 0.25, 0.25, 0], ["Ni", "8f", 0.25, 0.25, 0.25], ["Ga", "16m", 0, 0.1653, 0.1267]], "relaxed_in": "r²SCAN", "before_relaxation": {"source": "a calculated one from the Alexandria database", "space_group": "Fmmm", "cell": {"a": 5.49, "b": 9.725, "c": 14.483}, "sites": [["Sr", "8i", 0, 0, 0.3649], ["Ni", "4a", 0, 0, 0], ["Ni", "8e", 0.25, 0.25, 0], ["Ni", "8f", 0.25, 0.25, 0.25], ["Ga", "16m", 0, 0.1625, 0.1275]]}}, "notes_on_the_results": {"notes": ["The relaxed crystal is itself among the listed phases, one from Alexandria.", "No lower state came from starting with parallel or opposed spins."]}, "run_times": {"relaxation_and_ground_state": ["The learned potential PET-OMat, first guess at the structure, which DFT may not use (11 atoms): 10 s on 4 vCPUs (AMD EPYC).", "r²SCAN single point, 6 runs (11 atoms): from 13 s (192 k-points, light settings) to 32 s (500 k-points) on 4 vCPUs (AMD EPYC), summing to 2.4 min.", "r²SCAN single point, 4 runs (22 atoms, 96 k-points, spin-polarised, light settings): 19 to 37 s each on 16 vCPUs, summing to 1.7 min.", "r²SCAN relaxation (11 atoms, 240 k-points, 6 steps): 13 s on 16 vCPUs (AMD EPYC).", "r²SCAN single point with band energies (11 atoms, 240 k-points, bands at 195 k-points): 17 s on 16 vCPUs (AMD EPYC).", "Together these used 45 vCPU-minutes."]}}